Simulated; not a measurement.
{"subject": "A step of wet etching: the In–O bond of In(OH)F(H₂O)–OIn(OH)₂(H₂O), attacked in water by H₃O⁺ (hydrolysis), with 3 further water molecules", "context": "The cluster is a free molecule that stands for one site of In₂O₃, with no lattice to hold it. A metal starts with at most four neighbours here, fewer than it has in many solids, and so may react far more easily than its film. Its levels include its uptake of water, which is taken to be fast, so they aren't like for like with a nonmetal's. It can take up only the case's own few waters, which it shares with any second metal, so it may still have too few. The etchant is met in acid baths. Clusters and etchants are crossed systematically, so this needn't be a workable etch, and one step's rate isn't a film's etch rate.", "cluster_smiles": "[OH][In]([OH])(<-[OH2])[O:2][In:1]([OH])(<-[OH2])[F]", "etchant_smiles": "[OH3+:3]", "numbered_atoms": "1 is the centre, 2 leaves it, and 3 or an atom like it attacks. Protons on N, O, S and halogens are free to move, so the names are of the starting forms.", "total_charge": 1, "method": {"search": "A learned potential (OrbMol-v2), with a correction for the solvent that we fitted to DFT, searched at random for the complexes, intermediates and saddles, with protons passing directly or by way of the other molecules. It kept only paths on which the named etchant breaks the named bond, though a water may bind the centre too, and which leave the cluster's other bonds whole. So an attack by another of the molecules, on another bond or on a capping group may be faster. It also left out structures with a further bridge to a metal, which can be much lower. Most of that search ran on a quicker network that we taught to copy the potential, which then refined the lowest. A second search tried more of the waters on each metal, and other ways of sharing them and their protons, at the minima and saddles of the likelier paths, and a third did so again at those that then seemed to decide the barrier. DFT converged those that seemed clearly lower, and ωB97M-V chose among them. B3LYP-D4 binds each of a metal's ligands about 10 kJ/mol more weakly than ωB97M-V. That, and its liking for H₃O⁺, were then allowed for in choosing those forms, the paths and the side wells. All structures are closed shells, so no path by way of radicals, or of the solid's own electrons and holes, was searched.", "structures_and_vibrations": "B3LYP-D4 in PySCF, in a C-PCM continuum of water with SMD's radii (but at least 2 Å for metals), then converged the lowest candidates, followed each saddle downhill to both its ends by relaxations in short steps, and gave the vibrations, by differences of its forces. Its basis is def2-SVP on H to F, and def2-TZVP on heavier atoms without the main groups' f functions, with diffuse functions on N, chalcogens and halogens. Every structure, vibration and energy here is from DFT or beyond. ", "energies": "Final energies are single points by PySCF, in the def2-TZVPD basis with density fitting, in SMD's continuum of water at 25 °C, with SMD18's radii for Br and I and at least 2 Å for each metal. Elements past Kr have def2's scalar-relativistic core potentials, and there is no other relativity, no spin–orbit coupling and no counterpoise correction. The second continuum is C-PCM, with 1.2 times the van der Waals radii (1.32 Å for H, and at least 2.4 Å for metals) and no surface tensions. The values in a vacuum are on the same structures. There most ions with two or more negative charges don't bind their last electrons, which only the basis holds in. CCSD(T) is a composite estimate of its basis limit in a vacuum, with ωB97M-V's solvation energy added: Hartree–Fock in quadruple zeta, MP2's correlation extrapolated from triple and quadruple zeta (both by PySCF), and Psi4's DLPNO-CCSD(T) less its local MP2 in triple zeta, with its normal cut-offs, but for a tight one on pairs and looser ones on triples. The bases are jun-cc-pV(n+d)Z for H, B to F and Al to Cl, cc-pwCVnZ for the d block, and aug-cc-pwCVnZ less its highest diffuse shell for the heavier p block, with core potentials from Cu on. The d block's outer cores and the heavier p block's d shells are correlated, and other cores are frozen. On 14 small reactions of ours, the local approximation was 0.014 eV (0.6% of their mean size) from canonical CCSD(T) on average, and at most 0.04 eV (3%), and bound every complex a little too weakly.", "charges_and_bond_orders": "Charges, Wiberg's bond orders (both in intrinsic atomic orbitals) and frontier levels are ωB97M-V's in SMD. Atoms are numbered by their lines in that point's own structure, and angles are in degrees.", "free_energies": "A free energy adds to each method's energy the zero-point and thermal terms of a rigid rotor and harmonic oscillator, with Grimme's free-rotor entropy for soft modes, at 1 mol/L. Each state is the lowest arrangement that was found for it, with no symmetry number or entropy of conformers, so values are for one bond. Changes of conformer and of hydrogen bonds, the moves of protons away from an intermediate's centre or within the reactants' and products' complexes, and a metal's uptake of water are all taken to be fast.", "barriers_and_rates": "The barrier is the largest rise in free energy along the path, from the separate reactants, their complex, or any intermediate that is reached before that rise's top. B3LYP-D4, with estimated thermal terms, judges which minima off the path are so reached. But where such a minimum seemed deep enough to raise the barrier, and its way in lay within about 30 kJ/mol of that top, ωB97M-V at 25 °C settles it for all methods. Every method's barrier is along the path that is lowest by ωB97M-V, which needn't be its own lowest. Rates are Eyring's, with no tunnelling or recrossing. The continuum is that of pure water at 25 °C at every temperature, which is a rough stand-in for a hot or concentrated bath, and its own entropy is counted in the energy. Bringing molecules together costs a gas's entropy here, so a barrier from the separate reactants probably grows too fast with temperature, by roughly 15 kJ/mol in 100 K, and these rates give no reliable activation energy."}, "known_errors": "These calculations missed their check against measurements, in every method. On 31 measured rates of molecules in water, ωB97M-V's barriers are 13 kJ/mol (17%) off on average, which is over a hundredfold in rate. It orders 49 of 53 clearly different pairs of molecules' rates rightly, but its differences are about as far off as the measured ones are large. Against 19 etch rates of Si, Ge and their compounds, each taken as one site's barrier, it's 27 kJ/mol (30%) off, and orders only 16 of 21 clear pairs rightly, so it doesn't predict selectivities. Its 22 activation energies are 30 kJ/mol (51%) too low on average. No molecule tested an oxidation, fluoride's attack on Si, or any bond of Si or Ge but Si–O, and nothing tested HfO₂, ZrO₂, a low-k film or any III–V compound but AlN. For metals, ωB97M-V's barriers are 15 kJ/mol (29%) too low on average for eight exchanges on dissolved Al and Ga. Against nine etch rates of metals' oxides they are 44 (54%) too low, and order only 8 of 14 clear pairs rightly. Water's own path also runs in such a bath, so a barrier above water's doesn't mean that this etchant slows the step. In our own tests, three new searches in place of the one, with an earlier and less thorough way of following them up, moved 102 barriers by 4 kJ/mol (6%) on average, 13 of them by over 10, and by at most 26. Converging and vibrating the structures again in a triple-zeta basis on every atom moved 21 smaller cases' barriers by 1.2 kJ/mol (1.4%) on average, and by at most 4. The forces leave out the grid's response. Adding it, on a finer grid, moved 34 structures' free energies by 0.3 kJ/mol on average (0.4% of a typical barrier), and by at most 3.", "separate_reactants": {"about": "The zero of every level is the cluster alone at 1 mol/L, and the etchant together with its waters at 1 mol/L, each in the continuum. The cluster's form has OH(In) and OH(In)(In) in place of the named form's O(In)(In) and OH₂(In), since none was found that is clearly lower by ωB97M-V. Its metal has taken up no more water there, so the other levels include any that it then binds.", "cluster": {"centre": "In6", "centre's_charge": 1.7, "centre's_neighbours": [{"atoms": "In6–O5", "group": "OH(In), which leaves", "length_ang": 2.131, "bond_order": 0.41, "charge": -0.91, "hydrogen_bonds_accepted": 0}, {"atoms": "In6–O7", "group": "OH", "length_ang": 2.029, "bond_order": 0.66, "charge": -0.97, "hydrogen_bonds_accepted": 0, "angle_from_the_leaving_atom": 116}, {"atoms": "In6–O8", "group": "OH", "length_ang": 2.073, "bond_order": 0.52, "charge": -0.91, "hydrogen_bonds_accepted": 1, "angle_from_the_leaving_atom": 98}, {"atoms": "In6–F9", "group": "F", "length_ang": 2.057, "bond_order": 0.43, "charge": -0.69, "hydrogen_bonds_accepted": 1, "angle_from_the_leaving_atom": 95}], "highest_filled_eV": -10.816, "lowest_empty_eV": -0.201, "imaginary_modes_counted_as_real_per_cm": ["39i"]}, "etchant_with_its_waters": {"molecules": "H₃O⁺ + 3 H₂O", "highest_filled_eV": -12.24, "imaginary_modes_counted_as_real_per_cm": ["30i"]}}, "mechanism": "hydrolysis, in which the metal's uptake of water isn't counted as a step of its own", "lowest_path_found": [{"point": "the reactants' complex", "molecules": "In₂H₁₆O₁₀F⁺", "free_energy_at_25_C_kJ_per_mol": {"ωB97M-V": -97.7, "PBE0-D3(BJ)": -73.7, "r²SCAN-D4": -101.2, "LC-ωPBE-D3(BJ)": -86.2, "ωB97M-V in C-PCM": -129.8}, "energy_without_thermal_terms_by_ωB97M-V_kJ_per_mol": -163.0, "centre": "In6", "centre's_charge": 1.63, "centre's_neighbours": [{"atoms": "In6–O5", "group": "OH(In), which leaves", "length_ang": 2.142, "bond_order": 0.39, "charge": -0.9, "hydrogen_bonds_accepted": 0}, {"atoms": "In6–O7", "group": "OH", "length_ang": 2.11, "bond_order": 0.47, "charge": -0.92, "hydrogen_bonds_accepted": 1, "angle_from_the_leaving_atom": 95}, {"atoms": "In6–F9", "group": "F", "length_ang": 2.062, "bond_order": 0.45, "charge": -0.72, "hydrogen_bonds_accepted": 0, "angle_from_the_leaving_atom": 168}, {"atoms": "In6–O10", "group": "OH₂", "length_ang": 2.218, "bond_order": 0.31, "charge": -0.76, "hydrogen_bonds_accepted": 0, "angle_from_the_leaving_atom": 87}, {"atoms": "In6–O11", "group": "OH₂", "length_ang": 2.308, "bond_order": 0.25, "charge": -0.71, "hydrogen_bonds_accepted": 0, "angle_from_the_leaving_atom": 90}, {"atoms": "In6–O13", "group": "OH₂", "length_ang": 2.305, "bond_order": 0.25, "charge": -0.71, "hydrogen_bonds_accepted": 0, "angle_from_the_leaving_atom": 84}]}, {"point": "saddle 1", "what": "Between the two ends of its descents, In6–O5 breaks.", "unstable_mode_per_cm": "66i", "that_mode_mostly_changes": ["O5–In6"], "free_energy_at_25_C_kJ_per_mol": {"ωB97M-V": -55.3, "PBE0-D3(BJ)": -39.0, "r²SCAN-D4": -61.9, "LC-ωPBE-D3(BJ)": -47.5, "ωB97M-V in C-PCM": -85.7}, "energy_without_thermal_terms_by_ωB97M-V_kJ_per_mol": -119.4, "centre": "In6", "centre's_charge": 1.65, "centre's_neighbours": [{"atoms": "In6–O5", "group": "OH(In), which leaves", "length_ang": 3.04, "bond_order": 0.07, "charge": -0.9, "hydrogen_bonds_accepted": 1}, {"atoms": "In6–O7", "group": "OH", "length_ang": 2.08, "bond_order": 0.51, "charge": -0.91, "hydrogen_bonds_accepted": 1, "angle_from_the_leaving_atom": 84}, {"atoms": "In6–O8", "group": "OH₂", "length_ang": 2.211, "bond_order": 0.31, "charge": -0.76, "hydrogen_bonds_accepted": 0, "angle_from_the_leaving_atom": 54}, {"atoms": "In6–F9", "group": "F", "length_ang": 2.046, "bond_order": 0.47, "charge": -0.71, "hydrogen_bonds_accepted": 0, "angle_from_the_leaving_atom": 157}, {"atoms": "In6–O10", "group": "OH", "length_ang": 2.101, "bond_order": 0.49, "charge": -0.91, "hydrogen_bonds_accepted": 1, "angle_from_the_leaving_atom": 89}, {"atoms": "In6–O11", "group": "OH₂", "length_ang": 2.305, "bond_order": 0.26, "charge": -0.71, "hydrogen_bonds_accepted": 0, "angle_from_the_leaving_atom": 76}], "other_imaginary_modes_counted_as_real_per_cm": ["80i", "16i"]}, {"point": "the products' complex", "molecules": "InH₉O₅F⁺ + InH₇O₅", "free_energy_at_25_C_kJ_per_mol": {"ωB97M-V": -72.2, "PBE0-D3(BJ)": -58.7, "r²SCAN-D4": -78.7, "LC-ωPBE-D3(BJ)": -66.9, "ωB97M-V in C-PCM": -101.0}, "energy_without_thermal_terms_by_ωB97M-V_kJ_per_mol": -137.2, "centre": "In6", "centre's_charge": 1.65, "centre's_neighbours": [{"atoms": "In6–O5", "group": "OH₂(In), which leaves", "length_ang": 3.973, "bond_order": 0, "charge": -0.76, "hydrogen_bonds_accepted": 0}, {"atoms": "In6–O7", "group": "OH₂", "length_ang": 2.21, "bond_order": 0.32, "charge": -0.76, "hydrogen_bonds_accepted": 0}, {"atoms": "In6–O8", "group": "OH", "length_ang": 2.083, "bond_order": 0.49, "charge": -0.91, "hydrogen_bonds_accepted": 1}, {"atoms": "In6–F9", "group": "F", "length_ang": 2.052, "bond_order": 0.45, "charge": -0.72, "hydrogen_bonds_accepted": 0}, {"atoms": "In6–O10", "group": "OH₂", "length_ang": 2.204, "bond_order": 0.33, "charge": -0.76, "hydrogen_bonds_accepted": 0}, {"atoms": "In6–O11", "group": "OH₂", "length_ang": 2.3, "bond_order": 0.26, "charge": -0.71, "hydrogen_bonds_accepted": 0}, {"atoms": "In6–O13", "group": "OH₂", "length_ang": 2.297, "bond_order": 0.26, "charge": -0.71, "hydrogen_bonds_accepted": 0}]}], "barrier": {"at_25_C_kJ_per_mol": {"ωB97M-V": 42.4, "PBE0-D3(BJ)": 34.7, "r²SCAN-D4": 39.4, "LC-ωPBE-D3(BJ)": 38.7, "ωB97M-V in C-PCM": 44.1}, "range_over_the_methods_kJ_per_mol": 9.4, "that_range_as_percent_of_ωB97M-V's_barrier": 22, "by_ωB97M-V_it_runs": "from the reactants' complex to saddle 1", "its_parts_by_ωB97M-V_kJ_per_mol": {"energy_in_a_vacuum": 32.3, "the_continuum": 11.3, "zero_point_energy": -1.7, "thermal_enthalpy": -2.3, "minus_T_times_entropy": 2.8}, "the_same_rise_by_the_structures'_B3LYP-D4_kJ_per_mol": 36.6}, "rates": [{"celsius": 25, "barrier_by_ωB97M-V_kJ_per_mol": 42.4, "log10_of_the_rate_per_second_with_1_mol_per_L_of_etchant": {"ωB97M-V": 5.4, "PBE0-D3(BJ)": 6.7, "r²SCAN-D4": 5.9, "LC-ωPBE-D3(BJ)": 6.0, "ωB97M-V in C-PCM": 5.1}}, {"celsius": 80, "barrier_by_ωB97M-V_kJ_per_mol": 43.3, "log10_of_the_rate_per_second_with_1_mol_per_L_of_etchant": {"ωB97M-V": 6.5, "PBE0-D3(BJ)": 7.6, "r²SCAN-D4": 6.9, "LC-ωPBE-D3(BJ)": 7.0, "ωB97M-V in C-PCM": 6.2}}, {"celsius": 160, "barrier_by_ωB97M-V_kJ_per_mol": 44.9, "log10_of_the_rate_per_second_with_1_mol_per_L_of_etchant": {"ωB97M-V": 7.5, "PBE0-D3(BJ)": 8.5, "r²SCAN-D4": 7.9, "LC-ωPBE-D3(BJ)": 8.0, "ωB97M-V in C-PCM": 7.3}}], "net_reaction": {"about": "That bond's reaction with the neutral reagent, between separate molecules in the continuum with no explicit water, each at 1 mol/L but for water, which is pure. The form of [OH][In]([OH])(<-[OH2])[O][In]([OH])(<-[OH2])[F] that is used has OH(In) and OH(In)(In) in place of the named form's O(In)(In) and OH₂(In), since none was found that is clearly lower by ωB97M-V. Against eight measured equilibria, ωB97M-V's net reactions are 28 kJ/mol (109%) too favourable for the four in which HF replaces a borate's OH, and 6 (47%) off on average for the rest.", "smiles": "O + [OH][In]([OH])(<-[OH2])[O][In]([OH])(<-[OH2])[F] >> [OH][In]([OH])(<-[OH2])[F] + [OH][In]([OH])([OH])<-[OH2]", "free_energy_at_25_C_kJ_per_mol": {"ωB97M-V": 34.6, "PBE0-D3(BJ)": 38.3, "r²SCAN-D4": 40.4, "LC-ωPBE-D3(BJ)": 35.9, "CCSD(T)": 33.3, "ωB97M-V in C-PCM": 38.4}, "energy_without_thermal_terms_by_ωB97M-V_kJ_per_mol": 71.9}, "starts_in_the_search": 11587, "series": ["M(OH)F(H₂O)–OM(OH)₂(H₂O), in which what changes is the element M", "In(OH)F(H₂O)–OIn(OH)₂(H₂O) with each etchant"], "structures_ang": {"the separate cluster": ["O 1.362 -1.189 -1.980", "In 1.583 -0.942 0.025", "O 3.038 -1.439 1.338", "O -0.219 -1.883 0.859", "O 0.842 1.060 0.247", "In -1.129 1.409 -0.484", "O -1.725 3.348 -0.509", "O -2.070 -0.163 0.486", "F -0.717 0.744 -2.386", "H 0.657 -0.564 -2.248", "H 3.899 -1.431 0.889", "H -0.157 -2.095 1.805", "H -1.025 -1.245 0.742", "H -2.484 3.456 0.086", "H -2.840 -0.479 -0.012", "H 0.984 1.413 1.141"], "the reactants' complex": ["O -1.956 2.029 -1.721", "In -1.651 0.152 -0.352", "O -0.832 -0.796 -2.039", "O -2.808 1.081 1.098", "O 0.302 0.855 0.310", "In 2.010 -0.427 0.474", "O 0.969 -1.980 1.452", "O -3.727 -0.525 -1.176", "F 3.870 -1.316 0.454", "O 1.648 -0.992 -1.640", "O 2.506 0.516 2.521", "O -1.449 -1.816 0.719", "O 3.163 1.396 -0.337", "H -2.275 2.798 -1.219", "H -1.017 -0.291 -2.844", "H 0.627 -0.936 -1.859", "H -1.139 2.326 -2.155", "H 1.377 -2.842 1.278", "H -3.710 -1.398 -1.602", "H -4.412 -0.586 -0.489", "H 0.220 1.420 1.094", "H -2.223 1.486 1.755", "H 1.935 -1.895 -1.849", "H 2.501 1.488 2.525", "H 2.656 2.224 -0.279", "H -2.006 -1.853 1.512", "H -0.469 -1.940 1.042", "H 1.884 0.251 3.220", "H 4.008 1.574 0.110"], "saddle 1": ["O -1.758 -1.129 0.808", "In -1.531 0.787 -0.325", "O -3.519 0.868 -0.879", "O -0.830 -0.274 -2.152", "O 0.420 1.028 0.368", "In 1.968 -1.577 0.125", "O 0.433 -2.339 1.303", "O 2.624 0.401 -0.613", "F 3.622 -2.776 0.013", "O 1.066 -1.896 -1.746", "O 2.804 -0.611 2.044", "O -2.239 1.987 1.535", "O -1.194 2.781 -1.483", "H -2.359 -1.765 0.391", "H -3.638 0.368 -1.701", "H -0.550 0.330 -2.859", "H 0.640 -2.270 2.247", "H -0.881 -1.631 1.013", "H 1.759 0.873 -0.307", "H 2.644 0.436 -1.584", "H 0.466 1.317 1.290", "H -0.045 -0.940 -1.998", "H 0.709 -2.796 -1.800", "H 3.715 -0.283 1.953", "H 2.821 -1.222 2.799", "H -3.079 1.667 1.904", "H -1.613 1.985 2.278", "H -0.478 3.327 -1.117", "H -1.976 3.357 -1.507"], "the products' complex": ["O -1.936 -0.219 1.255", "In -2.350 0.534 -0.644", "O -3.994 1.677 -1.106", "O -1.072 -0.155 -2.145", "O -0.960 2.237 -0.215", "In 1.946 -0.370 0.526", "O 0.191 -1.581 1.111", "O 1.136 1.489 1.004", "F 2.987 -2.095 0.139", "O 1.386 -0.109 -1.589", "O 2.749 -0.574 2.671", "O -3.767 -1.310 -0.958", "O 3.935 0.696 0.095", "H -2.670 -0.767 1.572", "H -3.758 2.615 -1.037", "H -1.349 -1.031 -2.455", "H -0.699 -1.045 1.177", "H 0.026 -2.322 0.507", "H 0.984 1.567 1.958", "H -0.097 1.936 0.275", "H -0.674 2.711 -1.013", "H 1.838 -0.724 -2.188", "H 0.367 -0.160 -1.815", "H 2.553 -1.433 3.082", "H 2.395 0.093 3.284", "H -3.316 -2.166 -0.867", "H -4.188 -1.333 -1.833", "H 3.821 1.596 -0.253", "H 4.514 0.241 -0.539"]}, "run_times": ["search by a learned potential (OrbMol-v2) plus a model of solvation (29 atoms): 583 s on 32 vCPUs (Intel Xeon).", "convergence of saddles, with the descents to their ends, by B3LYP-D4 in C-PCM water, in PySCF, 3 runs (29 atoms): 773 to 835 s each on 16 vCPUs (AMD EPYC, Intel Xeon).", "relaxation of the lowest candidates by B3LYP-D4 in C-PCM water, in PySCF, 4 runs (29 atoms): 374 to 755 s each on 16 vCPUs (AMD EPYC, Intel Xeon).", "search by a learned potential (OrbMol-v2) plus a model of solvation, 7 runs (13 to 29 atoms): 52 to 768 s each on 16 vCPUs (AMD EPYC, Intel Xeon).", "vibrations by B3LYP-D4 in C-PCM water, in PySCF, 3 runs (29 atoms): 819 to 1,265 s each on 32 vCPUs (AMD EPYC, Intel Xeon).", "def2-TZVPD single points in PySCF, in four functionals in SMD water, and in ωB97M-V also in C-PCM and a vacuum, 6 runs (29 atoms): 802 to 1,325 s each on 8 vCPUs (AMD EPYC, Intel Xeon).", "relaxation of the lowest candidates by B3LYP-D4 in C-PCM water, in PySCF, 2 runs (16 atoms): 191 to 359 s each on 8 vCPUs (AMD EPYC).", "vibrations by B3LYP-D4 in C-PCM water, in PySCF, 2 runs (16 atoms): 294 to 314 s each on 16 vCPUs (AMD EPYC).", "def2-TZVPD single points in PySCF, in four functionals in SMD water, and in ωB97M-V also in C-PCM and a vacuum, 6 runs (3 to 16 atoms): 18 to 445 s each on 4 vCPUs (AMD EPYC).", "relaxation of the lowest candidates by B3LYP-D4 in C-PCM water, in PySCF, 5 runs (3 to 13 atoms): 17 to 154 s each on 4 vCPUs (AMD EPYC, Intel Xeon).", "vibrations by B3LYP-D4 in C-PCM water, in PySCF, 4 runs (3 to 13 atoms): 7 to 196 s each on 4 vCPUs (AMD EPYC, Intel Xeon).", "search by a learned potential (OrbMol-v2) plus a model of solvation, 3 runs (3 to 10 atoms): 10 to 211 s each on 4 vCPUs (AMD EPYC)."]}